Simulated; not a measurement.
{"formula": "Rb2TeCl4F2", "space_group": "C2/m", "property": "spin–orbit splittings at the band edges", "method": {"name": "r²SCAN with spin–orbit coupling", "program": "dft", "known_error": "In our tests on 11 semiconductors with no atom heavier than tellurium, r²SCAN's split-off energies were typically 5% under the measured ones (in Carrier and Wei, arXiv:cond-mat/0403409), while its gaps are usually too narrow, and its spin splittings have had only one test against measurement (Sakano et al., arXiv:1205.3005)."}, "notes": ["The bands, and so the gap, were made self-consistent with spin–orbit coupling, with no atom moved.", "The crystal has an inversion, which with time reversal keeps every level twofold, so no band's spins are split.", "Coordinates of k are in the reciprocal axes of the conventional cell.", "The remaining notes are on the crystal's structure and ground state.", "The gap of a halide in r²SCAN+rVV10 is typically 25 to 35% too narrow, by our tests.", "With spin–orbit coupling a gap in r²SCAN+rVV10 is usually too narrow, so it needn't be nearer the real one than the gap without."], "structure": {"cell": {"a": 11.379, "b": 7.227, "c": 5.659, "beta": 101.15}, "sites": [["Rb", "4i", 0.3316, 0, 0.6816], ["Te", "2a", 0, 0, 0], ["Cl", "8j", 0.1009, 0.2563, 0.796], ["F", "4i", 0.1445, 0, 0.2792]], "relaxed_in": "r²SCAN+rVV10", "starting_structure": "a calculated one from the Alexandria database"}, "values": {"r²SCAN_gap_without_the_coupling_eV": 3.02, "r²SCAN_gap_with_the_coupling_eV": 2.88, "valence_top_at": "near k = (0, 0.54, 0.5)", "conduction_bottom_at": "Γ", "valence_spin_splitting_meV": 0, "valence_spin_splitting_coefficient_α_eV_Å": 0, "conduction_spin_splitting_meV": 0, "conduction_spin_splitting_coefficient_α_eV_Å": 0}, "ground_state": {"method": "r²SCAN+rVV10", "program": "dft", "energy_above_hull_meV_per_atom": 51, "magnetic_order": "none"}, "notes_on_the_results": {"notes": ["Without the coupling, neither edge is a threefold level that lies clear of the other bands, so no split-off energy is given."]}, "run_times": {"this_property": ["r²SCAN single point, 2 runs (9 atoms): 14 s (48 k-points) and 36 s (192 k-points) on 4 vCPUs (Intel Xeon).", "r²SCAN single point with band energies, 3 runs (9 atoms, 48 k-points): from 13 s (bands at 42 k-points) to 29 s (bands at 84 k-points) on 4 vCPUs (Intel Xeon), summing to 65 s.", "r²SCAN+SOC single point with band energies (9 atoms, 48 k-points, with a search for the band edges over many further k-points): 18 s on 16 vCPUs (Intel Xeon).", "Together these used 12 vCPU-minutes."]}}